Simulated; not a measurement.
{"formula": "SrAg2Zn3", "space_group": "P6/mmm", "property": "plasma frequency and Fermi velocity", "method": {"name": "r²SCAN", "program": "The DFT code and BoltzTraP2 26.3.1", "known_error": "In our tests on 28 metals, its plasma frequencies missed the measured ones by 13% in the median and were mostly too high, most of all in the magnets Fe and FeSn, at 1.7 and 2.6 times the measured."}, "notes": ["BoltzTraP2 interpolated the bands from 363 irreducible k-points. The sums over the Fermi surface are at 300 K, without spin–orbit coupling. The plasma frequency is Drude's, unscreened. All electrons are taken to have one mean free path λ, which isn't calculated. Correlations that make electrons heavier are left out."], "structure": {"cell": {"a": 5.524, "c": 4.443}, "sites": [["Sr", "1a", 0, 0, 0], ["Ag", "2c", "1/3", "2/3", 0], ["Zn", "3g", 0.5, 0, 0.5]], "relaxed_in": "r²SCAN", "starting_structure": "a calculated one from the Alexandria database"}, "values": {"plasma_frequency_eV": 6.51, "rms_fermi_velocity_1e5_m_per_s": 8.7, "resistivity_times_mean_free_path_1e-16_ohm_m2": 11.2, "lowest_plasma_frequency_eV": 6.13, "highest_plasma_frequency_eV": 7.2, "resistivity_times_mean_free_path_along_best_axis_1e-16_ohm_m2": 9.86, "resistivity_times_mean_free_path_along_worst_axis_1e-16_ohm_m2": 12.0}, "ground_state": {"method": "r²SCAN", "program": "dft", "energy_above_hull_meV_per_atom": 20, "magnetic_order": "none"}, "notes_on_the_results": {"notes": ["The plasma frequency is 6.13 eV in the ab plane and 7.20 along c, with a root mean square of 6.51. On their own k-mesh, these sums have 0.42 states per eV and atom at the Fermi level.", "The resistivity times λ is 12.0 × 10⁻¹⁶ Ω m² in the ab plane and 9.86 along c, with a harmonic mean of 11.2."]}, "run_times": {"this_property": ["r²SCAN single point with band energies, 2 runs (6 atoms, 441 k-points): 10 s (bands at 152 k-points) and 12 s (bands at 72 k-points) on 4 vCPUs (AMD EPYC).", "r²SCAN single point with band energies, 3 runs (6 atoms, 441 k-points): from 7 s (bands at 363 k-points) to 10 s (bands at 320 k-points) on 16 vCPUs (AMD EPYC), summing to 26 s.", "BoltzTraP2, band interpolation and Boltzmann transport, 3 runs (6 atoms, 4 bands): from 11 s (363 irreducible k-points) to 13 s (72 irreducible k-points) on 4 vCPUs (AMD EPYC), summing to 36 s.", "Together these used 11 vCPU-minutes."]}}